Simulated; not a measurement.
{"formula": "AgMoO2(PO4)", "space_group": "P2_1/c", "property": "point defect", "of": {"defect": "interstitial O"}, "method": {"name": "r²SCAN supercell at one k-point, searched from several starting structures in PBEsol, relaxed in VASP, given its energies by single points in our DFT code, corrected for its size, and set against HSE06's band edges", "program": "VASP 6.6.1 for the supercells' structures, with our DFT code for their energies, our DFT code for the band edges and the permittivity, and pydefect 0.10.1 for the correction", "known_error": "This sort of defect wasn't checked systematically, but donors' levels deeper than 0.1 eV were 0.4 eV from measured ones on average, and anion vacancies' 0.6 eV; formation energies were 0.5 eV off for Schottky and Frenkel pairs, nearly all in halides, and a like calculation of neutral oxygen vacancies was 0.8 eV off. All those tests but the oxygen vacancies' had VASP's energies for the supercells, and not our DFT code's. The cells weren't relaxed again in our DFT code, which would usually change the energies only slightly. A capture's relaxation and emission peak are more sensitive to that."}, "notes": ["Charges from +2 to −2 were calculated, in a supercell of 144 atoms whose images lie 12.7 Å apart. There, at one mean-value k-point, away from Γ, VASP relaxed 18 defect structures with PBEsol, and then, with r²SCAN, the best at each charge that the defect held. A relaxation stops, often at its first step in the second functional, once it is predicted to gain under 4 meV more in the first or 8 meV in the second, and that gain is counted. One that runs out of steps may have up to 50 meV left. The size correction (after Kumagai and Oba) uses a static permittivity of 12.9 to 18.3 by axis.", "The remaining notes are on the crystal's structure and ground state.", "r²SCAN puts Cu's and Ag's filled d levels too high, so such a compound's gap is typically 0.8 to 1.5 eV too narrow, and can close."], "caution": "Some of these results are doubtful; see the notes after them.", "values": {"host_band_gap_eV": 3.35, "stable_charges": [2, 1, 0, -2], "transition_levels": [{"charges": "+2/+1", "above_valence_band_eV": 0.64, "below_conduction_band_eV": 2.71}, {"charges": "+1/0", "above_valence_band_eV": 1.0, "below_conduction_band_eV": 2.35}, {"charges": "0/-2", "above_valence_band_eV": 2.21, "below_conduction_band_eV": 1.14}], "formation_energy_with_fermi_level_at_valence_band_top_eV": {"+2": 0.32, "+1": 0.96, "0": 1.97, "-2": 6.39}, "formation_energy_with_fermi_level_in_mid_gap_eV": 1.97, "growth_for_these_energies": {"favours_the_defect": "most", "chemical_potentials_from_elements_at_0_K_eV": {"O": -1.1}, "in_equilibrium_with": ["O₂ gas at 1000 K and 1 bar"]}, "opposite_growth": {"chemical_potentials_from_elements_at_0_K_eV": {"O": -1.58}, "in_equilibrium_with": ["elemental Ag", "solid Mo₂O₂(PO₄)(P₂O₇) from Alexandria", "solid Mo₃O₆(P₂O₇) (structure by analogy)"], "adds_to_formation_energy_eV": 0.48}, "unpaired_electrons": {"+2": null, "+1": 1, "0": 0, "-2": 0}, "capture_of_a_carrier": {"charge_before": 1, "captures": "electron", "zero_phonon_line_eV": 2.35, "relaxation_energy_eV": 1.0, "mean_phonon_energy_meV": 66, "huang_rhys_factor": null, "classical_barrier_to_nonradiative_capture_eV": 0.45, "emission_peak_if_radiative_eV": 1.35, "emission_width_at_300_K_eV": 0.65}}, "structure": {"cell": {"a": 6.346, "b": 11.924, "c": 13.408, "beta": 115.66}, "sites": [["Ag", "4e", 0.0829, 0.213, 0.1255], ["Ag", "4e", 0.3725, 0.7019, 0.8587], ["Mo", "4e", 0.1438, 0.1014, 0.8851], ["Mo", "4e", 0.3759, 0.6019, 0.1311], ["P", "4e", 0.1897, 0.1129, 0.4356], ["P", "4e", 0.3663, 0.5414, 0.6233], ["O", "4e", 0.0373, 0.1644, 0.7556], ["O", "4e", 0.0626, 0.5683, 0.1208], ["O", "4e", 0.1072, 0.9613, 0.8581], ["O", "4e", 0.1492, 0.6164, 0.5959], ["O", "4e", 0.1957, 0.2374, 0.4656], ["O", "4e", 0.2741, 0.6752, 0.0078], ["O", "4e", 0.2918, 0.0704, 0.0624], ["O", "4e", 0.2955, 0.096, 0.3526], ["O", "4e", 0.3342, 0.0509, 0.5429], ["O", "4e", 0.444, 0.7037, 0.2316], ["O", "4e", 0.4765, 0.1083, 0.9174], ["O", "4e", 0.4961, 0.5248, 0.7476]], "relaxed_in": "r²SCAN", "starting_structure": "a calculated one from the Materials Project"}, "ground_state": {"method": "r²SCAN", "program": "our DFT code", "energy_above_hull_meV_per_atom": 0, "magnetic_order": "none"}, "notes_on_the_results": {"notes": ["Aligned by the mean electrostatic potential, HSE06's valence-band top lies 0.84 eV below r²SCAN's, and its conduction-band bottom 0.37 eV above r²SCAN's, whose gap is 2.15 eV with the supercell's settings. Unless it is said below, a deep level stays put while those edges move, so its depth changes by that edge's shift.", "The formation energies and levels are from single points in our DFT code with r²SCAN, at the same k-point, on the structures that VASP relaxed: the perfect cell's and the defect's at charges of +2, +1, 0, −1 and −2, and also as the trapped hole distorts it. The elements' energies are our DFT code's too, as the chemical potentials are. The structures, the spins, the orbitals that decide which states count and the relaxation that follows a capture are VASP's. So are r²SCAN's own gap and band edges above, and the energy by which the perfect crystal traps a carrier, which therefore compares only roughly with the energies here.", "The level (0/−2) takes more than one electron at once (negative U), and there the charge −1 lies 0.62 eV higher with its hole self-trapped (and its self-interaction taken out).", "At a charge of −2, it has 1 P at 1.49 Å and 1 Ag at 2.08 Å, and one P atom has moved 1.1 Å towards it. At a charge of 0, it has 1 O at 1.45 Å, and one Ag atom has moved 1.0 Å off its site. At a charge of +1, with one unpaired electron and 78% of the atoms' spin on two O and one Ag, it has 1 O at 1.35 Å. At a charge of +2, with two unpaired electrons and 79% of the atoms' spin on two O and two Ag, it has 1 O at 1.32 Å, and one Ag atom has moved 0.7 Å off its site.", "From its element at 0 K, whatever else that would form, it costs 1.10 eV less.", "At a charge of +1 the defect can capture an electron from the conduction-band bottom, which frees 2.35 eV. The atoms then move, by 6.8 amu^½ Å in mass-weighted distance, and give 1.00 eV to phonons, so the emission peaks at 1.35 eV. Of that relaxation, 0.26 eV is the correction for the cell's size, mostly for the ions' polarisation beyond it. The motion and its forces are only those within the cell. By the forces that set off that motion, the phonons' mean energy is 66 meV, and so the Huang–Rhys factor is 15. That makes the band 0.61 eV wide at half its height in the cold, and 0.65 eV at 300 K. The two states' parabolas cross 0.45 eV up, which is the classical barrier to capture without light. Any error in HSE06's gap passes into these energies. Stiff modes rule the phonons' mean energy, and far softer ones the atoms' motion, so that Huang–Rhys factor can't be trusted. The electron is taken from its band's edge, though by this method it first traps itself in this crystal, by 0.52 eV, which would lower the zero-phonon line by as much. In our tests in GaN, this method's emission peaks were 0.15 to 0.9 eV too low.", "The spin isn't settled, since with no unpaired electrons the charge of +2 lies only about 0.10 eV higher than with two.", "With the Fermi level at the valence-band top, the formation energy is 4.80 eV at a charge of −1. By these runs that charge is never stable.", "O₂ is taken as no richer than at 1000 K and 1 bar, and all else is at 0 K. With the Fermi level less than 0.16 eV below the conduction-band bottom its energy is below zero, so it would form until it had pushed the Fermi level back.", "The level (+2/+1) lies inside r²SCAN's own valence band, and would leave the gap if it moved with that edge to HSE06's. By this method, the last hole at a charge of +2 is bound hardly more deeply, if at all, than one that traps itself in the perfect crystal, which gains 0.62 eV with its self-interaction avoided. So it may belong or pass to the host, and that charge may not be stable. Each charge's spin was chosen at a k-point that splits degenerate levels, and in PBEsol unless another came close there, so a higher one may be the true one. Only its likeliest places were calculated, so a lower one may have been missed. Only the nearest neighbours are listed, so longer bonds may be left out. In such a compound of Mo, HSE06's gap may be too wide as well as too narrow, and the levels' depths err with it. The edges' error also passes into the formation energies of charged states, and of those with a shallow or localised carrier."]}, "run_times": {"this_property": ["Our DFT code, r²SCAN single point (72 atoms, 12 k-points): 20 s on 16 vCPUs (Intel Xeon).", "Our DFT code, HSE06 single point with band energies (72 atoms, 6 k-points, bands at 1 k-point): 4.4 min on 32 vCPUs (Intel Xeon).", "Our DFT code, r²SCAN single point with band energies (72 atoms, 24 k-points, bands at 4 k-points): 16 s on 16 vCPUs (AMD EPYC).", "Our DFT code, r²SCAN DFPT Γ-point phonons, permittivity and Born charges with their ground state (72 atoms, 20 k-points, further k-points of its own for the field's response): 19 min on 16 vCPUs (Intel Xeon).", "pydefect, finite-size charge corrections, 27 runs: 2 to 5 s each on 4 vCPUs, summing to 63 s.", "Our DFT code, r²SCAN single point, 7 runs (1 k-point): from 3.0 min (145 atoms, charged cell) to 7.0 min (144 atoms) on 4 vCPUs (Intel Xeon), summing to 34 min.", "Our DFT code, r²SCAN single point with band energies (72 atoms, 24 k-points, bands at 12 k-points): 5.2 min on 4 vCPUs (Intel Xeon).", "Its runs, timed or not, include those on the perfect crystal, and any on an element, but not those behind its hull of competing phases."]}}